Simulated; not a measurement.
{"formula": "C20H23N3O7", "space_group": "P1", "property": "electric field gradients and quadrupole couplings", "method": {"name": "r²SCAN+rVV10", "program": "dft", "known_error": "In our tests on 74 crystals, 83 quadrupole couplings of various elements lay typically 10% from the measured ones, and within 25% four times in five, though small ones can be far off."}, "notes": ["The gradients are for atoms at rest. Vzz is the tensor's principal value of largest size. A coupling is the size of eQVzz/h, for the isotope's tabulated quadrupole moment Q (Stone, IAEA, INDC(NDS)-0833, 2021). A site's number counts its element's sites in the structure's order.", "Our tests had no ²H, and no ¹⁴N in a molecule. Where water or a CH₃, NH₃ or NH₄ group turns, a measured coupling is an average, and can be far smaller.", "The remaining notes are on the crystal's structure and ground state.", "In a crystal of molecules, the gap in r²SCAN+rVV10 was typically 35 to 45% narrower than by G₀W₀ in our tests."], "caution": "Some of these results are doubtful; see the notes after them.", "values": {"sites": {"C1": {"Vzz_1e21_V_per_m2": 3.4, "asymmetry": 0.19}, "C2": {"Vzz_1e21_V_per_m2": 3.79, "asymmetry": 0.27}, "C3": {"Vzz_1e21_V_per_m2": -2.44, "asymmetry": 0.05}, "C4": {"Vzz_1e21_V_per_m2": 1.17, "asymmetry": 0.83}, "C5": {"Vzz_1e21_V_per_m2": 0.87, "asymmetry": 0.74}, "C6": {"Vzz_1e21_V_per_m2": -2.53, "asymmetry": 0.16}, "C7": {"Vzz_1e21_V_per_m2": 2.04, "asymmetry": 0.24}, "C8": {"Vzz_1e21_V_per_m2": 2.29, "asymmetry": 0.25}, "C9": {"Vzz_1e21_V_per_m2": 2.54, "asymmetry": 0.17}, "C10": {"Vzz_1e21_V_per_m2": 0.3, "asymmetry": 0.37}, "C11": {"Vzz_1e21_V_per_m2": 2.51, "asymmetry": 0.09}, "C12": {"Vzz_1e21_V_per_m2": 2.32, "asymmetry": 0.25}, "C13": {"Vzz_1e21_V_per_m2": 3.94, "asymmetry": 0.23}, "C14": {"Vzz_1e21_V_per_m2": 2.92, "asymmetry": 0.66}, "C15": {"Vzz_1e21_V_per_m2": 3.69, "asymmetry": 0.13}, "C16": {"Vzz_1e21_V_per_m2": 1.93, "asymmetry": 0.85}, "C17": {"Vzz_1e21_V_per_m2": 2.96, "asymmetry": 0.46}, "C18": {"Vzz_1e21_V_per_m2": 3.63, "asymmetry": 0.86}, "C19": {"Vzz_1e21_V_per_m2": 3.63, "asymmetry": 0.06}, "C20": {"Vzz_1e21_V_per_m2": 3.63, "asymmetry": 0.65}, "H1": {"Vzz_1e21_V_per_m2": 2.71, "asymmetry": 0.05, "isotope": "2H", "quadrupole_coupling_size_MHz": 0.187, "highest_NQR_line_MHz": 0.143}, "H2": {"Vzz_1e21_V_per_m2": 2.95, "asymmetry": 0.08, "isotope": "2H", "quadrupole_coupling_size_MHz": 0.204, "highest_NQR_line_MHz": 0.157}, "H3": {"Vzz_1e21_V_per_m2": 2.68, "asymmetry": 0.04, "isotope": "2H", "quadrupole_coupling_size_MHz": 0.185, "highest_NQR_line_MHz": 0.14}, "H4": {"Vzz_1e21_V_per_m2": 3.04, "asymmetry": 0.16, "isotope": "2H", "quadrupole_coupling_size_MHz": 0.21, "highest_NQR_line_MHz": 0.166}, "H5": {"Vzz_1e21_V_per_m2": 2.77, "asymmetry": 0.04, "isotope": "2H", "quadrupole_coupling_size_MHz": 0.191, "highest_NQR_line_MHz": 0.145}, "H6": {"Vzz_1e21_V_per_m2": 2.77, "asymmetry": 0.03, "isotope": "2H", "quadrupole_coupling_size_MHz": 0.191, "highest_NQR_line_MHz": 0.145}, "H7": {"Vzz_1e21_V_per_m2": 2.9, "asymmetry": 0.06, "isotope": "2H", "quadrupole_coupling_size_MHz": 0.2, "highest_NQR_line_MHz": 0.153}, "H8": {"Vzz_1e21_V_per_m2": 2.68, "asymmetry": 0.07, "isotope": "2H", "quadrupole_coupling_size_MHz": 0.185, "highest_NQR_line_MHz": 0.142}, "H9": {"Vzz_1e21_V_per_m2": 2.91, "asymmetry": 0.06, "isotope": "2H", "quadrupole_coupling_size_MHz": 0.201, "highest_NQR_line_MHz": 0.154}, "H10": {"Vzz_1e21_V_per_m2": 2.67, "asymmetry": 0.02, "isotope": "2H", "quadrupole_coupling_size_MHz": 0.184, "highest_NQR_line_MHz": 0.139}, "H11": {"Vzz_1e21_V_per_m2": 2.93, "asymmetry": 0.07, "isotope": "2H", "quadrupole_coupling_size_MHz": 0.203, "highest_NQR_line_MHz": 0.155}, "H12": {"Vzz_1e21_V_per_m2": 2.91, "asymmetry": 0.07, "isotope": "2H", "quadrupole_coupling_size_MHz": 0.201, "highest_NQR_line_MHz": 0.154}, "H13": {"Vzz_1e21_V_per_m2": 3.43, "asymmetry": 0.15, "isotope": "2H", "quadrupole_coupling_size_MHz": 0.237, "highest_NQR_line_MHz": 0.186}, "H14": {"Vzz_1e21_V_per_m2": 2.78, "asymmetry": 0.03, "isotope": "2H", "quadrupole_coupling_size_MHz": 0.192, "highest_NQR_line_MHz": 0.146}, "H15": {"Vzz_1e21_V_per_m2": 2.72, "asymmetry": 0.06, "isotope": "2H", "quadrupole_coupling_size_MHz": 0.188, "highest_NQR_line_MHz": 0.144}, "H16": {"Vzz_1e21_V_per_m2": 2.79, "asymmetry": 0.08, "isotope": "2H", "quadrupole_coupling_size_MHz": 0.193, "highest_NQR_line_MHz": 0.148}, "H17": {"Vzz_1e21_V_per_m2": 2.24, "asymmetry": 0.05, "isotope": "2H", "quadrupole_coupling_size_MHz": 0.154, "highest_NQR_line_MHz": 0.118}, "H18": {"Vzz_1e21_V_per_m2": 2.73, "asymmetry": 0.05, "isotope": "2H", "quadrupole_coupling_size_MHz": 0.189, "highest_NQR_line_MHz": 0.144}, "H19": {"Vzz_1e21_V_per_m2": 2.83, "asymmetry": 0.09, "isotope": "2H", "quadrupole_coupling_size_MHz": 0.195, "highest_NQR_line_MHz": 0.151}, "H20": {"Vzz_1e21_V_per_m2": 2.88, "asymmetry": 0.06, "isotope": "2H", "quadrupole_coupling_size_MHz": 0.199, "highest_NQR_line_MHz": 0.152}, "H21": {"Vzz_1e21_V_per_m2": 2.32, "asymmetry": 0.06, "isotope": "2H", "quadrupole_coupling_size_MHz": 0.16, "highest_NQR_line_MHz": 0.123}, "H22": {"Vzz_1e21_V_per_m2": 2.92, "asymmetry": 0.02, "isotope": "2H", "quadrupole_coupling_size_MHz": 0.202, "highest_NQR_line_MHz": 0.153}, "H23": {"Vzz_1e21_V_per_m2": 1.15, "asymmetry": 0.19, "isotope": "2H", "quadrupole_coupling_size_MHz": 0.079, "highest_NQR_line_MHz": 0.063}, "O1": {"Vzz_1e21_V_per_m2": -13.1, "asymmetry": 0.49, "isotope": "17O", "quadrupole_coupling_size_MHz": 8.12, "highest_NQR_line_MHz": 2.33}, "O2": {"Vzz_1e21_V_per_m2": -15.8, "asymmetry": 0.94, "isotope": "17O", "quadrupole_coupling_size_MHz": 9.79, "highest_NQR_line_MHz": 2.62}, "O3": {"Vzz_1e21_V_per_m2": 12.7, "asymmetry": 0.19, "isotope": "17O", "quadrupole_coupling_size_MHz": 7.88, "highest_NQR_line_MHz": 2.35}, "O4": {"Vzz_1e21_V_per_m2": -14.8, "asymmetry": 0.25, "isotope": "17O", "quadrupole_coupling_size_MHz": 9.15, "highest_NQR_line_MHz": 2.71}, "O5": {"Vzz_1e21_V_per_m2": -14.9, "asymmetry": 0.16, "isotope": "17O", "quadrupole_coupling_size_MHz": 9.25, "highest_NQR_line_MHz": 2.76}, "O6": {"Vzz_1e21_V_per_m2": 11.7, "asymmetry": 0.17, "isotope": "17O", "quadrupole_coupling_size_MHz": 7.24, "highest_NQR_line_MHz": 2.16}, "O7": {"Vzz_1e21_V_per_m2": -11.6, "asymmetry": 0.71, "isotope": "17O", "quadrupole_coupling_size_MHz": 7.16, "highest_NQR_line_MHz": 1.99}, "N1": {"Vzz_1e21_V_per_m2": -5.78, "asymmetry": 0.34, "Vzz_axis": "at 89° to the line to its nearest atom, an H", "isotope": "14N", "quadrupole_coupling_size_MHz": 2.86, "highest_NQR_line_MHz": 2.38}, "N2": {"Vzz_1e21_V_per_m2": -9.16, "asymmetry": 0.31, "Vzz_axis": "at 58° to its shortest bond (to C)", "isotope": "14N", "quadrupole_coupling_size_MHz": 4.53, "highest_NQR_line_MHz": 3.74}, "N3": {"Vzz_1e21_V_per_m2": 2.61, "asymmetry": 0.37, "Vzz_axis": "towards a neighbouring C", "isotope": "14N", "quadrupole_coupling_size_MHz": 1.29, "highest_NQR_line_MHz": 1.09}}}, "structure": {"cell": {"a": 6.68, "b": 7.647, "c": 9.559, "alpha": 85.49, "beta": 82.17, "gamma": 72.52}, "sites": [["C", "1a", 0, 0, 0], ["C", "1a", 0.0061, 0.0704, 0.1441], ["C", "1a", 0.1441, 0.0821, 0.6253], ["C", "1a", 0.1744, 0.0434, 0.8929], ["C", "1a", 0.1826, 0.9785, 0.7486], ["C", "1a", 0.2373, 0.7911, 0.5627], ["C", "1a", 0.2409, 0.7911, 0.7109], ["C", "1a", 0.2913, 0.6294, 0.4905], ["C", "1a", 0.297, 0.624, 0.7878], ["C", "1a", 0.3202, 0.4106, 0.1238], ["C", "1a", 0.3473, 0.4657, 0.5696], ["C", "1a", 0.3496, 0.4626, 0.7164], ["C", "1a", 0.3952, 0.2672, 0.2389], ["C", "1a", 0.7065, 0.9714, 0.5889], ["C", "1a", 0.7238, 0.8742, 0.4685], ["C", "1a", 0.7607, 0.7106, 0.7307], ["C", "1a", 0.7681, 0.6844, 0.4831], ["C", "1a", 0.7691, 0.6191, 0.8739], ["C", "1a", 0.7872, 0.6012, 0.6168], ["C", "1a", 0.7925, 0.5728, 0.3572], ["H", "1a", 0.0211, 0.8529, 0.0102], ["H", "1a", 0.0976, 0.2292, 0.6082], ["H", "1a", 0.148, 0.1918, 0.8884], ["H", "1a", 0.1531, 0.0078, 0.4111], ["H", "1a", 0.2472, 0.5462, 0.1676], ["H", "1a", 0.2033, 0.378, 0.069], ["H", "1a", 0.2905, 0.6326, 0.377], ["H", "1a", 0.2633, 0.2604, 0.3185], ["H", "1a", 0.3017, 0.6209, 0.9008], ["H", "1a", 0.3249, 0.9786, 0.9353], ["H", "1a", 0.3901, 0.3372, 0.5169], ["H", "1a", 0.3943, 0.3313, 0.7742], ["H", "1a", 0.386, 0.0269, 0.187], ["H", "1a", 0.4552, 0.4191, 0.0478], ["H", "1a", 0.5134, 0.3019, 0.2906], ["H", "1a", 0.68, 0.119, 0.5808], ["H", "1a", 0.6709, 0.0844, 0.0334], ["H", "1a", 0.703, 0.9435, 0.3658], ["H", "1a", 0.7336, 0.6677, 0.0718], ["H", "1a", 0.7773, 0.2248, 0.9252], ["H", "1a", 0.7688, 0.023, 0.865], ["H", "1a", 0.8157, 0.4551, 0.634], ["H", "1a", 0.8731, 0.3199, 0.2913], ["O", "1a", 0.1468, 0.9763, 0.2164], ["O", "1a", 0.495, 0.0893, 0.1833], ["O", "1a", 0.7196, 0.734, 0.978], ["O", "1a", 0.7488, 0.6477, 0.2424], ["O", "1a", 0.8149, 0.4528, 0.8913], ["O", "1a", 0.8625, 0.3961, 0.3825], ["O", "1a", 0.8725, 0.2219, 0.1746], ["N", "1a", 0.1783, 0.9701, 0.5137], ["N", "1a", 0.7237, 0.8932, 0.718], ["N", "1a", 0.7898, 0.0892, 0.951]], "relaxed_in": "r²SCAN+rVV10", "starting_structure": "a measured one from the Crystallography Open Database"}, "ground_state": {"method": "r²SCAN+rVV10", "program": "dft", "energy_above_hull_meV_per_atom": 160, "magnetic_order": "none"}, "notes_on_the_results": {"notes": ["By Löwdin's projections, N1's p orbital along the axis of Vzz holds 1.54 electrons, and the two across it 1.24 each on average; N2's p orbital along the axis of Vzz holds 1.58 electrons, and the two across it 1.15 each on average; N3's p orbital along the axis of Vzz holds 1.27 electrons, and the two across it 1.42 each on average. These counts move charge from anions to cations, so they compare only between sites with like neighbours, and to about 0.03 electron. In our tests such counts followed large changes of a gradient, but not always those of about 10%.", "Where the asymmetry is near 1, Vzz's sign and axis say little.", "The remaining notes are on the crystal's structure and ground state.", "Its volume ends 6% smaller than in the measured structure from which it began. The calculation leaves out thermal and zero-point expansion."]}, "run_times": {"this_property": ["r²SCAN+rVV10 single point with electric field gradients (53 atoms, 90 k-points): 26 s on 16 vCPUs (AMD EPYC).", "r²SCAN+rVV10 single point (53 atoms, 90 k-points): 42 s on 16 vCPUs (Intel Xeon).", "Together these used 18 vCPU-minutes."]}}